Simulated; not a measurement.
{"formula": "Sr5Zn2Al", "space_group": "I4/mcm", "property": "plasma frequency and Fermi velocity", "method": {"name": "r²SCAN", "program": "The DFT code and BoltzTraP2 26.3.1", "known_error": "In our tests on 28 metals, its plasma frequencies missed the measured ones by 13% in the median and were mostly too high, most of all in the magnets Fe and FeSn, at 1.7 and 2.6 times the measured."}, "notes": ["BoltzTraP2 interpolated the bands from 625 irreducible k-points. The sums over the Fermi surface are at 300 K, without spin–orbit coupling. The plasma frequency is Drude's, unscreened. All electrons are taken to have one mean free path λ, which isn't calculated. Correlations that make electrons heavier are left out.", "These are the figures of the magnetic order that is given, and can change much with that order."], "caution": "The crystal's structure or ground state is in some doubt; see the notes after the results.", "structure": {"cell": {"a": 8.281, "c": 16.996}, "sites": [["Sr", "4c", 0, 0, 0], ["Sr", "16l", 0.1806, 0.6806, 0.1468], ["Zn", "8h", 0.3963, 0.8963, 0], ["Al", "4a", 0, 0, 0.25]], "relaxed_in": "r²SCAN", "starting_structure": "a calculated one from the Alexandria database"}, "values": {"plasma_frequency_eV": 2.33, "rms_fermi_velocity_1e5_m_per_s": 3.81, "resistivity_times_mean_free_path_1e-16_ohm_m2": 35.7, "lowest_plasma_frequency_eV": 1.42, "highest_plasma_frequency_eV": 2.67, "resistivity_times_mean_free_path_along_best_axis_1e-16_ohm_m2": 27.6, "resistivity_times_mean_free_path_along_worst_axis_1e-16_ohm_m2": 85.8, "spin_polarisation_of_current_percent": 22}, "ground_state": {"method": "r²SCAN", "program": "dft", "energy_above_hull_meV_per_atom": 12, "magnetic_order": "ferromagnetic", "kind_of_order_is_decided_in_this_method": false}, "notes_on_the_results": {"notes": ["The plasma frequency is 2.67 eV in the ab plane and 1.42 along c, with a root mean square of 2.33.", "The resistivity times λ is 27.6 × 10⁻¹⁶ Ω m² in the ab plane and 85.8 along c, with a harmonic mean of 35.7.", "The mean plasma frequency is 1.83 eV for the majority spin and 1.45 eV for the minority spin, which add in squares. In these sums the two spins have 0.33 and 0.20 states per eV and atom, with root-mean-square velocities of 3.77 and 3.86 × 10⁵ m/s. With one relaxation time, the current's spin polarisation is 22%, in favour of the majority spin.", "The remaining notes are on the crystal's structure and ground state.", "The magnetic order is undecided, since no order with opposed spins was tried. DFT often gives a metal weak moments that the real one lacks, so this one's may not be real."]}, "run_times": {"this_property": ["r²SCAN single point with band energies, 9 runs (16 atoms, 147 k-points, spin-polarised): from 33 s (bands at 20 k-points) to 1.9 min (bands at 625 k-points) on 16 vCPUs (AMD EPYC), summing to 11 min.", "BoltzTraP2, band interpolation and Boltzmann transport, 5 runs (16 atoms): from 3 s (21 bands, 100 irreducible k-points) to 7 s (22 bands, 625 irreducible k-points) on 4 vCPUs (Intel Xeon), summing to 23 s.", "Together these used 3.1 vCPU-hours."]}}